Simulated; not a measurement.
{"formula": "Ni3Pd7", "space_group": "C2/m", "property": "magnetic ground state among collinear orders", "method": {"name": "r²SCAN", "program": "dft", "known_error": "On metals of V to Ni other than oxides and halides in our tests, it told rightly whether a magnet has a net moment or is an antiferromagnet in 82 of 96, made strong magnets' net moments 14% too large on average, and gave moments to 13 of 22 that have no magnetic order. Its competing phases and elements may have used one too. Put on one zero, their energies agreed within 0.13 meV per atom in nine of ten, but about one magnetic run in fifty ended in another state."}, "notes": ["The moments are spins alone, and a site's is that within a sphere whose radius is about 0.4 of its atom's shortest bond.", "A label such as Ni1 counts that element's sites, in the structure's order.", "Moments that are too large can reverse the polarisation's sign, as they do in iron.", "In our tests r²SCAN made most magnetic metals' net moments too large, a few by over half. A weak moment can be several times too large, and even a large one may not be real."], "caution": "Some of these results are doubtful; see the notes after them.", "values": {"magnetic_order": "ferromagnetic", "kind_of_order_is_decided_in_this_method": true, "net_moment_μB_per_formula_unit": 5.26, "magnetisation_T": 0.44, "site_moments_μB": {"Ni1": 1.15, "Ni2": 1.14, "Pd1": 0.32, "Pd2": 0.31, "Pd3": 0.33, "Pd4": 0.28}, "spin_polarisation_at_fermi_level_percent": -64, "list_of_orders": [{"order": "parallel spins", "energy_meV_per_magnetic_atom": 0}, {"order": "spins opposed in none of the Ni2–Ni2 pairs at 2.77 Å, 1/4 of the Ni1–Ni2 pairs at 3.79 Å and half at 4.63 Å", "energy_meV_per_magnetic_atom": 31}, {"order": "spins opposed in none of the Ni2–Ni2 pairs at 2.77 Å, half of the Ni1–Ni2 pairs at 3.79 Å and none at 4.63 Å", "energy_meV_per_magnetic_atom": 43}, {"order": "spins opposed in all of the Ni2–Ni2 pairs at 2.77 Å, none of the Ni1–Ni2 pairs at 3.79 Å and all at 4.63 Å", "energy_meV_per_magnetic_atom": 44}]}, "structure": {"cell": {"a": 13.672, "b": 3.85, "c": 5.408, "beta": 102.21}, "sites": [["Ni", "2a", 0, 0, 0], ["Ni", "4i", 0.1992, 0, 0.6069], ["Pd", "2c", 0, 0, 0.5], ["Pd", "4i", 0.2017, 0, 0.1135], ["Pd", "4i", 0.3916, 0, 0.6774], ["Pd", "4i", 0.4041, 0, 0.185]], "relaxed_in": "r²SCAN", "starting_structure": "a calculated one from the Alexandria database"}, "ground_state": {"method": "r²SCAN", "program": "dft", "energy_above_hull_meV_per_atom": 33}, "notes_on_the_results": {"notes": ["By their coarse meshes of k-points, the list's energies can be several meV off.", "The polarisation is averaged over about 0.1 eV, and is negative since it favours the minority spin.", "This is the lowest state found from 15 collinear starts. The list's distances and energies, per Ni, are from rougher runs with fewer k-points, on the structure relaxed from parallel spins. With the two compared states relaxed and with the full k-points, the best other state of short period lies 41 meV per Ni higher. An order that turns over less often, as with two layers up and two down, lies closer to parallel spins, at +31 meV per Ni in the rougher runs, but isn't counted as the best other state. The list leaves out further states, from +50 up."]}}